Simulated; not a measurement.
{"material": "amorphous SiO₂/largely crystalline HfO₂ with an oxide layer of 50% Ca and 50% Ga", "family": "dipole layers between amorphous silica and largely crystalline hafnia", "design": {"dopant": "Ca", "codopant": "Ga", "share": 50}, "added_cations_1e14_per_cm2": {"Ca": 3.63, "Ga": 3.63}, "method": "Learned potentials made this structure. NEP89 quenched the two films, and PET-MAD relaxed them, and then, with every mass set to 25 u, melted the middle of the stack at 5000 K, held it at 3200 K for 4.5 ps, cooled it to 1400 K in 9 ps and then to 100 K, and relaxed it. r²SCAN at 500 eV (PAW, Γ point, dipole correction) then relaxed it for up to 12 steps, towards 0.12 eV/Å. Atoms tagged 0 stayed where the potentials put them, and those tagged 2 moved as one body. The undoped stacks' and crystalline oxides' values were calculated beforehand in the DFT code, with the same PAW files. A threshold shift is the vacuum step of a blank, which is the same stack with a layer of HfO₂, less this stack's.", "check_against_measurements": "This method missed its check: for six elements, differences between mean shifts were 0.32 V off, where 0.25 was allowed and predicting no change gives 0.44. That supports a large change's direction, and not its size. The other quantities are unchecked. No measured shift was compared for Ca. No measured shift was compared for Ga.", "limits": "There is no silicon channel, gate metal or fixed charge, and the layer was put at the interface by hand. The potentials have no explicit long-range electrostatics. PET-MAD's energies favour large dipoles more than r²SCAN's do, so it probably exaggerates differences between layers. The slab's free faces can set its gap. The melt's height is fixed by an assumed volume for each oxide, which the added thickness mostly repeats.", "note": "This is one small glass. Its step scatters from glass to glass by 0.6 to 1.2 V, depending on the layer, so only the mean of many is a prediction. A state's shares are as the DFT code divides it among the atoms, and another division would give other shares.", "zero_of_the_shifts": "The blank only adds HfO₂ to HfO₂, which should shift nothing, yet its vacuum step lies 0.26 ± 0.05 V from that of the stack with no layer, for an unknown cause. So the zero of these shifts is unsure by about that much, and those from the blank were mostly more negative than the measured ones.", "threshold_shift_of_all_cells_V": {"mean": -0.454, "standard_error": 0.081, "cells": 127, "mean_from_the_stack_with_no_layer": -0.193}, "r2SCAN": {"vacuum_step_hafnia_less_silica_eV": -1.123, "slab_gap_eV": 4.279, "highest_filled_state_shares": {"Si": 0.0, "O": 0.93, "Hf": 0.04, "Ca": 0.01, "Ga": 0.01}, "lowest_empty_state_shares": {"Si": 0.01, "O": 0.44, "Hf": 0.48, "Ca": 0.01, "Ga": 0.06}, "threshold_shift_V": -0.478, "largest_force_left_eV_per_angstrom": 0.539, "dopants": {"Ca": {"effective_coordination_number": 5.33, "oxygen_bond_angstrom": 2.387, "share_of_its_oxygens_on_Si": 0.33, "share_of_its_oxygens_on_Hf": 0.71}, "Ga": {"effective_coordination_number": 4.55, "oxygen_bond_angstrom": 1.905, "share_of_its_oxygens_on_Si": 0.29, "share_of_its_oxygens_on_Hf": 0.65}}, "Si_O_Si_bridges": 44, "oxygens_on_one_Si": 8, "O_O_bonds": 0}, "structure_from_the_learned_potentials": {"cell_angstrom": [10.5, 10.5, 28.0], "elements": "Si Si Si Si O Si O O O O O O O O Si O Si O O O O Si Si O Si O Si Si O Si O Si O O Si O O Si Si O Si O O O Si O Si O O O O O O O O Si O O O Si O O O O O O Si O O O Si O O O O Hf Hf Hf O O Hf O Hf O Hf O O Hf O O Hf Hf O O Hf Hf O O Hf Hf O O O O Hf O O Hf O Hf O O Hf O O O O O O O Hf O O O O Hf Hf O O O O O Hf Hf O O O O O O O O Hf Hf O O Ca O O O Ga O Ga O Ga O Ca O O Ca Ga Ca", "tags": "101101010100101010011001100100000010100100011100110111110010110101011110122222222111122111122121111111221112212121212212111211212211122212122222111111111111111111", "positions_angstrom": [[5.421, 10.262, 12.974], [0.029, 0.477, 5.996], [4.308, 1.208, 10.674], [1.422, 1.001, 9.628], [0.359, 4.674, 5.357], [9.47, 2.537, 10.794], [9.82, 3.483, 7.379], [8.849, 1.378, 11.719], [0.684, 6.24, 7.566], [7.002, 10.487, 12.756], [0.181, 1.954, 5.344], [3.672, 9.9, 7.648], [10.23, 7.522, 9.931], [10.15, 7.222, 5.368], [4.532, 3.906, 9.297], [7.643, 7.976, 5.446], [10.3, 6.198, 8.945], [6.54, 6.491, 7.244], [8.519, 3.264, 5.076], [5.01, 0.031, 9.771], [2.587, 8.373, 13.072], [5.299, 6.483, 8.256], [2.772, 0.63, 7.046], [4.231, 4.16, 12.672], [9.811, 7.778, 11.525], [7.267, 3.893, 7.298], [9.726, 9.904, 8.517], [3.301, 5.002, 11.691], [4.418, 3.445, 7.747], [9.18, 8.419, 5.872], [9.658, 9.838, 5.196], [4.358, 3.107, 6.177], [4.987, 6.878, 5.165], [2.139, 1.494, 8.275], [0.297, 5.0, 11.596], [1.559, 10.446, 6.204], [4.985, 8.835, 12.317], [0.732, 6.16, 5.936], [6.57, 6.749, 5.655], [5.189, 7.988, 8.864], [3.713, 6.039, 5.828], [9.44, 8.628, 7.491], [3.912, 6.239, 7.432], [4.978, 2.58, 10.117], [4.228, 9.272, 9.099], [3.767, 6.558, 11.668], [8.556, 4.02, 8.253], [9.779, 0.637, 7.44], [4.658, 0.987, 12.219], [9.993, 6.283, 12.257], [2.232, 6.563, 5.435], [0.349, 2.083, 10.11], [5.495, 5.245, 9.298], [0.84, 8.165, 15.046], [8.491, 3.176, 9.649], [1.215, 9.077, 13.687], [7.074, 5.351, 5.005], [8.817, 5.601, 8.576], [9.869, 3.701, 11.915], [9.993, 3.36, 5.767], [0.466, 5.126, 9.993], [2.68, 1.034, 10.654], [3.708, 4.437, 5.48], [0.67, 10.074, 9.33], [3.584, 1.677, 6.088], [1.76, 4.958, 12.289], [7.146, 3.866, 5.673], [3.245, 4.419, 10.164], [3.217, 8.751, 10.317], [8.503, 10.156, 9.517], [3.605, 8.155, 11.808], [5.812, 2.971, 5.443], [9.436, 3.115, 18.329], [0.766, 6.611, 22.942], [7.769, 6.611, 22.935], [4.269, 10.492, 21.464], [6.018, 2.657, 22.565], [7.768, 10.494, 21.466], [6.018, 4.127, 21.172], [9.52, 6.656, 20.979], [9.517, 2.656, 22.572], [6.395, 2.696, 17.529], [5.74, 1.352, 15.655], [1.504, 2.519, 17.88], [0.845, 9.119, 16.95], [6.019, 6.655, 20.979], [9.519, 4.128, 21.181], [4.37, 4.056, 17.411], [9.399, 8.566, 17.299], [4.344, 5.361, 19.265], [7.5, 9.091, 16.773], [7.769, 5.242, 21.462], [7.764, 3.804, 22.992], [0.775, 5.441, 19.293], [0.768, 5.244, 21.468], [7.927, 4.147, 17.457], [8.477, 3.724, 15.689], [7.518, 8.052, 18.746], [0.631, 4.287, 17.526], [4.095, 9.194, 17.724], [0.218, 8.817, 12.4], [6.161, 5.337, 17.284], [2.515, 1.408, 20.982], [2.517, 9.38, 21.181], [9.734, 1.171, 18.648], [0.808, 7.93, 18.713], [7.819, 0.534, 19.161], [0.766, 10.494, 21.468], [6.02, 1.404, 20.982], [5.981, 6.726, 18.872], [2.514, 6.659, 20.984], [4.138, 2.561, 18.83], [4.268, 5.243, 21.463], [5.556, 7.884, 16.95], [4.27, 6.609, 22.938], [5.696, 10.477, 17.369], [9.517, 9.379, 21.176], [4.269, 3.802, 22.99], [4.168, 0.102, 19.361], [6.019, 9.377, 21.175], [5.836, 1.324, 18.918], [4.072, 2.512, 16.105], [7.732, 5.502, 19.343], [0.768, 1.362, 22.943], [9.398, 5.701, 17.336], [9.378, 7.059, 18.812], [2.518, 2.656, 22.568], [10.372, 0.437, 16.918], [7.767, 9.053, 22.992], [0.765, 9.054, 22.993], [7.612, 7.593, 15.529], [2.543, 10.438, 17.256], [2.499, 6.664, 18.842], [2.517, 7.907, 22.569], [4.269, 9.051, 22.992], [0.768, 3.804, 22.995], [7.583, 0.359, 15.707], [7.768, 1.362, 22.942], [4.207, 7.899, 19.215], [4.267, 1.36, 22.937], [2.518, 4.129, 21.179], [9.517, 1.408, 20.985], [6.018, 7.905, 22.565], [9.517, 7.906, 22.565], [4.976, 10.396, 14.536], [2.594, 5.118, 17.444], [9.078, 5.776, 14.808], [8.344, 8.363, 11.622], [4.469, 5.266, 15.413], [6.778, 5.534, 14.174], [8.108, 10.159, 11.301], [0.742, 4.668, 15.605], [2.547, 1.357, 18.96], [1.315, 0.074, 14.204], [6.066, 6.471, 15.614], [2.688, 7.817, 17.049], [8.374, 1.799, 14.02], [0.884, 0.329, 19.408], [6.266, 2.638, 14.275], [1.962, 1.564, 15.713], [5.453, 4.29, 14.001], [2.355, 6.192, 15.233]]}, "structure_after_r2SCAN": {"cell_angstrom": [10.5, 10.5, 28.0], "elements": "Si Si Si Si O Si O O O O O O O O Si O Si O O O O Si Si O Si O Si Si O Si O Si O O Si O O Si Si O Si O O O Si O Si O O O O O O O O Si O O O Si O O O O O O Si O O O Si O O O O Hf Hf Hf O O Hf O Hf O Hf O O Hf O O Hf Hf O O Hf Hf O O Hf Hf O O O O Hf O O Hf O Hf O O Hf O O O O O O O Hf O O O O Hf Hf O O O O O Hf Hf O O O O O O O O Hf Hf O O Ca O O O Ga O Ga O Ga O Ca O O Ca Ga Ca", "tags": "101101010100101010011001100100000010100100011100110111110010110101011110122222222111122111122121111111221112212121212212111211212211122212122222111111111111111111", "positions_angstrom": [[5.346, 10.175, 12.86], [0.029, 0.477, 5.996], [4.259, 1.207, 10.669], [1.396, 1.012, 9.612], [0.359, 4.674, 5.357], [9.454, 2.538, 10.767], [9.82, 3.483, 7.379], [8.866, 1.381, 11.709], [0.684, 6.24, 7.566], [6.88, 10.42, 12.55], [0.181, 1.954, 5.344], [3.672, 9.9, 7.648], [10.252, 7.542, 9.818], [10.15, 7.222, 5.368], [4.532, 3.885, 9.273], [7.643, 7.976, 5.446], [10.299, 6.184, 8.91], [6.54, 6.491, 7.244], [8.519, 3.264, 5.076], [4.962, 0.015, 9.792], [2.505, 8.043, 12.873], [5.299, 6.483, 8.256], [2.772, 0.63, 7.046], [4.271, 4.122, 12.41], [9.83, 7.82, 11.378], [7.267, 3.893, 7.298], [9.726, 9.904, 8.517], [3.287, 4.952, 11.498], [4.418, 3.445, 7.747], [9.18, 8.419, 5.872], [9.658, 9.838, 5.196], [4.358, 3.107, 6.177], [4.987, 6.878, 5.165], [2.139, 1.494, 8.275], [0.311, 4.996, 11.539], [1.559, 10.446, 6.204], [4.88, 8.746, 12.243], [0.732, 6.16, 5.936], [6.57, 6.749, 5.655], [5.198, 7.991, 8.865], [3.713, 6.039, 5.828], [9.44, 8.628, 7.491], [3.912, 6.239, 7.432], [4.957, 2.56, 10.11], [4.22, 9.264, 9.072], [3.801, 6.478, 11.372], [8.556, 4.02, 8.253], [9.779, 0.637, 7.44], [4.533, 0.936, 12.224], [10.072, 6.342, 12.134], [2.232, 6.563, 5.435], [0.328, 2.105, 10.071], [5.481, 5.233, 9.298], [0.626, 7.894, 14.686], [8.464, 3.186, 9.649], [1.2, 8.839, 13.476], [7.074, 5.351, 5.005], [8.817, 5.601, 8.576], [9.879, 3.707, 11.896], [9.993, 3.36, 5.767], [0.46, 5.105, 9.944], [2.629, 1.048, 10.658], [3.708, 4.437, 5.48], [0.664, 10.079, 9.326], [3.584, 1.677, 6.088], [1.791, 4.957, 12.202], [7.146, 3.866, 5.673], [3.147, 4.346, 9.996], [3.134, 8.729, 10.212], [8.501, 10.163, 9.501], [3.571, 8.037, 11.632], [5.812, 2.971, 5.443], [9.534, 3.269, 17.758], [0.919, 6.775, 22.346], [7.922, 6.774, 22.339], [4.422, 10.656, 20.869], [6.171, 2.82, 21.969], [7.921, 10.657, 20.87], [6.171, 4.291, 20.577], [9.674, 6.819, 20.384], [9.67, 2.82, 21.976], [6.546, 2.905, 16.953], [5.856, 1.547, 15.158], [1.634, 2.686, 17.527], [0.995, 9.416, 16.352], [6.173, 6.818, 20.384], [9.672, 4.291, 20.585], [4.514, 4.274, 16.869], [9.568, 9.013, 16.902], [4.504, 5.548, 18.674], [7.649, 9.372, 16.286], [7.922, 5.405, 20.866], [7.917, 3.968, 22.397], [0.926, 5.659, 18.754], [0.922, 5.407, 20.872], [8.048, 4.402, 16.975], [8.543, 4.13, 15.167], [7.668, 8.229, 18.173], [0.761, 4.384, 17.076], [4.236, 9.405, 17.065], [0.273, 8.923, 12.135], [6.308, 5.568, 16.729], [2.668, 1.571, 20.387], [2.67, 9.544, 20.585], [9.877, 1.321, 18.062], [0.977, 8.129, 18.126], [7.971, 0.702, 18.575], [0.919, 10.658, 20.872], [6.173, 1.568, 20.386], [6.108, 6.943, 18.293], [2.668, 6.822, 20.388], [4.305, 2.748, 18.272], [4.421, 5.406, 20.868], [5.693, 8.081, 16.375], [4.423, 6.772, 22.342], [5.903, 10.654, 16.881], [9.67, 9.542, 20.58], [4.422, 3.965, 22.395], [4.335, 0.275, 18.783], [6.172, 9.54, 20.58], [5.985, 1.527, 18.356], [4.195, 2.684, 15.588], [7.89, 5.686, 18.756], [0.921, 1.525, 22.347], [9.624, 5.931, 16.787], [9.569, 7.295, 18.257], [2.671, 2.819, 21.972], [10.554, 0.815, 16.253], [7.92, 9.216, 22.397], [0.918, 9.217, 22.398], [7.788, 7.862, 15.054], [2.686, 10.713, 16.789], [2.624, 6.892, 18.241], [2.67, 8.07, 21.973], [4.422, 9.214, 22.396], [0.922, 3.968, 22.399], [7.759, 0.665, 15.26], [7.922, 1.525, 22.346], [4.331, 8.106, 18.577], [4.42, 1.523, 22.341], [2.671, 4.292, 20.583], [9.671, 1.571, 20.39], [6.172, 8.068, 21.969], [9.67, 8.069, 21.97], [5.024, 10.318, 14.446], [2.7, 5.326, 16.886], [9.179, 6.182, 14.417], [8.362, 8.349, 11.574], [4.599, 5.424, 14.941], [6.826, 5.838, 13.601], [8.103, 10.16, 11.271], [0.997, 4.264, 15.125], [2.733, 1.481, 18.422], [1.546, -0.306, 14.272], [6.199, 6.736, 15.074], [2.803, 8.074, 16.397], [8.69, 2.316, 13.937], [0.986, 0.4, 18.796], [6.443, 2.832, 13.808], [2.007, 1.866, 15.27], [5.617, 4.474, 13.578], [2.402, 6.092, 14.702]]}, "run_times": ["melt and quench of 2 cells with the learned potential PET-MAD, 64 runs (162 atoms): 1,924 to 5,153 s each on 4 vCPUs (AMD EPYC, Intel Xeon).", "r²SCAN relaxation, 127 runs (162 atoms): 104 to 951 s each on 16 vCPUs (AMD EPYC, Intel Xeon).", "HSE06 single point, 4 runs (162 atoms): 453 to 1,264 s each on 16 vCPUs (AMD EPYC, Intel Xeon)."]}